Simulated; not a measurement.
{"series": "Wurtzites with 8 Mg on cation sites, in a cell of 48 formula units, stress-free", "what_changes": "the host", "about": "These values are gathered from the members' own records, and the series may have further members that aren't given here. A pair of members is compared in the methods that have both. The methods disagree on it if two put it in opposite orders, each by more than any stated margin, and it's otherwise too close to tell if one is within that margin. Signs are counted likewise. A percentage is null where the mean size is within the margin. Agreement between methods doesn't show that they're right.", "quantities": [{"quantity": "the rock salt phase's energy over the wurtzite phase's, in meV per formula unit", "methods_and_checks": ["DFT, from structures that the learned potential PET-MAD proposed. Each semilocal functional has its own relaxations, and any other method is a single point on those of r²SCAN+rVV10. Rock salt's cations are always quasi-random. The nearest checks against measurements follow, for r²SCAN+rVV10. The dopant's share past which rock salt is lower than wurtzite, against where it first appears in films: 33% off on 4 values (mark 25%). This missed our marks. It's 49% against 35 to 40% in AlScN, 37% against 58% in ZnMgO, and 19% against 30% in AlCrN."], "members": [{"member": "ZnO", "r²SCAN+rVV10": 84.4, "r²SCAN": 136.3, "PBEsol": 149.3, "LDA": 134.5, "HSE06": 191.1}, {"member": "BeO", "note": "No value, as the rock salt phase distorted past our own limit of 0.40 Å rms."}, {"member": "ZnS", "note": "Its own record lists a doubt. In r²SCAN, the rock salt phase distorted past our own limit of 0.40 Å rms. In PBEsol, the rock salt phase distorted past our own limit of 0.40 Å rms. In LDA, the rock salt phase distorted past our own limit of 0.40 Å rms.", "r²SCAN+rVV10": 440.9, "HSE06": 517.6}], "agreement": {"margin": 2.0, "all methods": {"on_each_member's_sign": {"agree": 2, "disagree": 0}, "on_each_pair's_order": {"agree": 1, "disagree": 0}}, "HSE06 against r²SCAN+rVV10": {"on_each_member's_sign": {"agree": 2, "disagree": 0}, "on_each_pair's_order": {"agree": 1, "disagree": 0}, "mean_difference": 91.7, "mean_absolute_difference_as_percent_of_the_mean_size": 34.9, "mean_absolute_difference_in_changes_between_members_as_percent_of_their_mean_size": 8.4}}}, {"quantity": "the wurtzite phase's gap, in eV", "methods_and_checks": ["DFT, from structures that the learned potential PET-MAD proposed. Each semilocal functional has its own relaxations, and any other method is a single point on those of r²SCAN+rVV10. The gap counts a defect's level. The nearest checks against measurements follow. The HSE06 gap, against AlScN, AlBN, AlYN and ZnMgO films: 12% off on 13 values (mark 10%); the changes are 39% off; 7 of 8 go the right way. This missed our marks."], "members": [{"member": "ZnO", "r²SCAN+rVV10": 1.62, "r²SCAN": 1.67, "PBEsol": 1.11, "LDA": 1.2, "HSE06": 2.96}, {"member": "BeO", "r²SCAN+rVV10": 7.09, "r²SCAN": 7.11, "PBEsol": 6.14, "LDA": 6.46, "HSE06": 8.17}, {"member": "ZnS", "r²SCAN+rVV10": 2.95, "r²SCAN": 2.96, "PBEsol": 2.31, "LDA": 2.34, "HSE06": 3.64}], "agreement": {"margin": 0.03, "all methods": {"on_each_member's_sign": {"agree": 3, "disagree": 0}, "on_each_pair's_order": {"agree": 3, "disagree": 0}}, "r²SCAN against r²SCAN+rVV10": {"on_each_member's_sign": {"agree": 3, "disagree": 0}, "on_each_pair's_order": {"agree": 3, "disagree": 0}, "mean_difference": 0.0267, "mean_absolute_difference_as_percent_of_the_mean_size": 0.7, "mean_absolute_difference_in_changes_between_members_as_percent_of_their_mean_size": 0.7}, "PBEsol against r²SCAN+rVV10": {"on_each_member's_sign": {"agree": 3, "disagree": 0}, "on_each_pair's_order": {"agree": 3, "disagree": 0}, "mean_difference": -0.7, "mean_absolute_difference_as_percent_of_the_mean_size": 18.0, "mean_absolute_difference_in_changes_between_members_as_percent_of_their_mean_size": 8.0}, "LDA against r²SCAN+rVV10": {"on_each_member's_sign": {"agree": 3, "disagree": 0}, "on_each_pair's_order": {"agree": 3, "disagree": 0}, "mean_difference": -0.553, "mean_absolute_difference_as_percent_of_the_mean_size": 14.2, "mean_absolute_difference_in_changes_between_members_as_percent_of_their_mean_size": 3.8}, "HSE06 against r²SCAN+rVV10": {"on_each_member's_sign": {"agree": 3, "disagree": 0}, "on_each_pair's_order": {"agree": 3, "disagree": 0}, "mean_difference": 1.04, "mean_absolute_difference_as_percent_of_the_mean_size": 26.7, "mean_absolute_difference_in_changes_between_members_as_percent_of_their_mean_size": 11.9}}}, {"quantity": "the barrier to uniform reversal by the layered hexagonal structure, in meV per formula unit", "methods_and_checks": ["DFT, from structures that the learned potential PET-MAD proposed. Each semilocal functional has its own relaxations, and any other method is a single point on those of r²SCAN+rVV10. A barrier is its top over the starting state, so it leaves out the larger climb from any lower structure on the way. Barriers have no measured values. The nearest checks against measurements follow, for r²SCAN+rVV10. The steepest slope of a uniform reversal's energy against its polarisation, in stress-free cells, against alloy films' coercive fields: 4.0 times as large on 9 values (mark 50%). This missed our marks. In clamped AlScN it's 6 times. Films switch by nuclei and moving walls. That slope's relative changes, against those of coercive fields: the changes are 39% off; 12 of 14 go the right way. This met our marks."], "members": [{"member": "ZnO", "r²SCAN+rVV10": 77.3, "r²SCAN": 87.9, "PBEsol": 89.6, "LDA": 88.7, "HSE06": 99.6}, {"member": "BeO", "r²SCAN+rVV10": 251.9, "r²SCAN": 238.5, "PBEsol": 248.5, "LDA": 271.5, "HSE06": 236.8}, {"member": "ZnS", "r²SCAN+rVV10": 300.0, "r²SCAN": 302.2, "PBEsol": 286.7, "LDA": 303.0, "HSE06": 291.9}], "agreement": {"margin": 2.0, "all methods": {"on_each_member's_sign": {"agree": 3, "disagree": 0}, "on_each_pair's_order": {"agree": 3, "disagree": 0}}, "r²SCAN against r²SCAN+rVV10": {"on_each_member's_sign": {"agree": 3, "disagree": 0}, "on_each_pair's_order": {"agree": 3, "disagree": 0}, "mean_difference": -0.2, "mean_absolute_difference_as_percent_of_the_mean_size": 4.2, "mean_absolute_difference_in_changes_between_members_as_percent_of_their_mean_size": 10.8}, "PBEsol against r²SCAN+rVV10": {"on_each_member's_sign": {"agree": 3, "disagree": 0}, "on_each_pair's_order": {"agree": 3, "disagree": 0}, "mean_difference": -1.47, "mean_absolute_difference_as_percent_of_the_mean_size": 4.6, "mean_absolute_difference_in_changes_between_members_as_percent_of_their_mean_size": 11.5}, "LDA against r²SCAN+rVV10": {"on_each_member's_sign": {"agree": 3, "disagree": 0}, "on_each_pair's_order": {"agree": 3, "disagree": 0}, "mean_difference": 11.3, "mean_absolute_difference_as_percent_of_the_mean_size": 5.4, "mean_absolute_difference_in_changes_between_members_as_percent_of_their_mean_size": 7.5}, "HSE06 against r²SCAN+rVV10": {"on_each_member's_sign": {"agree": 3, "disagree": 0}, "on_each_pair's_order": {"agree": 3, "disagree": 0}, "mean_difference": -0.3, "mean_absolute_difference_as_percent_of_the_mean_size": 7.2, "mean_absolute_difference_in_changes_between_members_as_percent_of_their_mean_size": 16.8}}}, {"quantity": "the barrier on the lowest free path found, in meV per formula unit", "methods_and_checks": ["DFT, from structures that the learned potential PET-MAD proposed. Each semilocal functional has its own relaxations, and any other method is a single point on those of r²SCAN+rVV10. A barrier is its top over the starting state, so it leaves out the larger climb from any lower structure on the way. On a free path the rows of atoms needn't reverse in step, so its barrier depends on the cell's size. The main method is r²SCAN+rVV10. The other methods have only the saddle that is highest in the main one. Barriers have no measured values. The nearest checks against measurements follow, for r²SCAN+rVV10. The steepest slope of a uniform reversal's energy against its polarisation, in stress-free cells, against alloy films' coercive fields: 4.0 times as large on 9 values (mark 50%). This missed our marks. In clamped AlScN it's 6 times. Films switch by nuclei and moving walls. That slope's relative changes, against those of coercive fields: the changes are 39% off; 12 of 14 go the right way. This met our marks."], "members": [{"member": "ZnO", "r²SCAN+rVV10": 62.5, "r²SCAN": 57.7, "PBEsol": 56.0, "LDA": 62.9, "HSE06": 51.7}, {"member": "BeO", "r²SCAN+rVV10": 43.0, "r²SCAN": 38.9, "PBEsol": 40.8, "LDA": 46.9, "HSE06": 35.4}, {"member": "ZnS", "r²SCAN+rVV10": 78.9, "r²SCAN": 72.8, "PBEsol": 72.3, "LDA": 80.2, "HSE06": 66.9}], "agreement": {"margin": 2.0, "all methods": {"on_each_member's_sign": {"agree": 3, "disagree": 0}, "on_each_pair's_order": {"agree": 3, "disagree": 0}}, "r²SCAN against r²SCAN+rVV10": {"on_each_member's_sign": {"agree": 3, "disagree": 0}, "on_each_pair's_order": {"agree": 3, "disagree": 0}, "mean_difference": -5.0, "mean_absolute_difference_as_percent_of_the_mean_size": 8.1, "mean_absolute_difference_in_changes_between_members_as_percent_of_their_mean_size": 5.6}, "PBEsol against r²SCAN+rVV10": {"on_each_member's_sign": {"agree": 3, "disagree": 0}, "on_each_pair's_order": {"agree": 3, "disagree": 0}, "mean_difference": -5.1, "mean_absolute_difference_as_percent_of_the_mean_size": 8.3, "mean_absolute_difference_in_changes_between_members_as_percent_of_their_mean_size": 12.3}, "LDA against r²SCAN+rVV10": {"on_each_member's_sign": {"agree": 3, "disagree": 0}, "on_each_pair's_order": {"agree": 3, "disagree": 0}, "mean_difference": 1.87, "mean_absolute_difference_as_percent_of_the_mean_size": 3.0, "mean_absolute_difference_in_changes_between_members_as_percent_of_their_mean_size": 9.7}, "HSE06 against r²SCAN+rVV10": {"on_each_member's_sign": {"agree": 3, "disagree": 0}, "on_each_pair's_order": {"agree": 3, "disagree": 0}, "mean_difference": -10.1, "mean_absolute_difference_as_percent_of_the_mean_size": 16.5, "mean_absolute_difference_in_changes_between_members_as_percent_of_their_mean_size": 12.3}}}, {"quantity": "the polarisation that reverses by the layered hexagonal structure, in μC/cm²", "methods_and_checks": ["DFT, from structures that the learned potential PET-MAD proposed. Each semilocal functional has its own relaxations, and any other method is a single point on those of r²SCAN+rVV10. The nearest checks against measurements follow, for r²SCAN+rVV10. The polarisation, against the remanent one of AlScN, AlBN, AlYN, AlGdN, GaScN and ZnMgO films: 7% off on 15 values (mark 10%); the changes are 37% off; 6 of 6 go the right way. This met our marks."], "members": [{"member": "ZnO", "r²SCAN+rVV10": 84.1, "r²SCAN": 83.6, "PBEsol": 84.2, "LDA": 86.7}, {"member": "BeO", "r²SCAN+rVV10": 111.6, "r²SCAN": 111.2, "PBEsol": 111.1, "LDA": 113.5}, {"member": "ZnS", "r²SCAN+rVV10": 62.6, "r²SCAN": 62.0, "PBEsol": 62.8, "LDA": 64.4}], "agreement": {"margin": 0.3, "all methods": {"on_each_member's_sign": {"agree": 3, "disagree": 0}, "on_each_pair's_order": {"agree": 3, "disagree": 0}}, "r²SCAN against r²SCAN+rVV10": {"on_each_member's_sign": {"agree": 3, "disagree": 0}, "on_each_pair's_order": {"agree": 3, "disagree": 0}, "mean_difference": -0.5, "mean_absolute_difference_as_percent_of_the_mean_size": 0.6, "mean_absolute_difference_in_changes_between_members_as_percent_of_their_mean_size": 0.4}, "PBEsol against r²SCAN+rVV10": {"on_each_member's_sign": {"agree": 3, "disagree": 0}, "on_each_pair's_order": {"agree": 3, "disagree": 0}, "mean_difference": -0.0667, "mean_absolute_difference_as_percent_of_the_mean_size": 0.3, "mean_absolute_difference_in_changes_between_members_as_percent_of_their_mean_size": 1.4}, "LDA against r²SCAN+rVV10": {"on_each_member's_sign": {"agree": 3, "disagree": 0}, "on_each_pair's_order": {"agree": 3, "disagree": 0}, "mean_difference": 2.1, "mean_absolute_difference_as_percent_of_the_mean_size": 2.4, "mean_absolute_difference_in_changes_between_members_as_percent_of_their_mean_size": 1.6}}}]}